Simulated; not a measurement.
{"formula": "BaZrS3", "space_group": "Pnma", "property": "the electronic and static permittivities, Born charges and optical vibrations at Γ", "method": {"name": "the dielectric response, starting from the crystal as relaxed in PBE", "program": "our DFT code", "run_in": "PBE", "as_run": ["Our DFT code calculated the response to a field and the vibrations at Γ by perturbation theory in PBE, for the relaxed crystal."], "by_quantity": ["birefringence: PBE, of the electrons alone, at long wavelengths; in size", "refractive index: PBE, of the electrons alone, at long wavelengths"], "in_general": "Perturbation theory gives the electronic permittivity and, except in most magnets, the Born charges. Where it can't take the ground state's functional, another stands in. Harmonic vibrations give the ions' part. Against measurements, r²SCAN's electronic permittivity was typically 5% off (HSE06's 2%), at worst 31% high or 66% low, and the top frequency 3%. Across 120 crystals, r²SCAN's static permittivity was typically 4% off below 20, and 21% above. Our DFT code gives the electrons' response and force constants. A repeat uses VASP. Our own scripts take slopes where runs give only forces or Berry phases, impose symmetry and sum rules, find the modes, and apply Gonze and Lee's formulas.", "caveats": ["In our tests r²SCAN's ε∞ was 7% above measurement in GaAs, but 29% in Cu₂O, whose band edge has d states."]}, "notes": ["Our DFT code calculated the response to a field and the vibrations at Γ by perturbation theory in PBE, for the relaxed crystal."], "caution": "Some of these results are doubtful; see the notes after them.", "values": {"electronic_permittivity": 9.49, "static_permittivity": 87.6, "refractive_index": 3.081, "birefringence": 0.034, "lowest_optical_vibration_at_Γ_in_cm⁻¹": 46, "highest_vibration_at_Γ_without_the_longitudinal_shift_in_cm⁻¹": 405, "highest_vibration_at_Γ_with_the_longitudinal_shift_in_cm⁻¹": 405}, "structure": {"cell": {"a": 7.162, "b": 10.032, "c": 7.03}, "sites": [["Ba", "4c", 0.0512, 0.25, 0.4888], ["Zr", "4a", 0, 0, 0], ["S", "4c", 0.493, 0.25, 0.5649], ["S", "8d", 0.2103, 0.5341, 0.7101]], "relaxed_in": "PBE", "starting_structure": "a calculated one from the Materials Project"}, "notes_on_the_results": {"notes": ["Electronic permittivity ε∞, with the ions held: 9.53 along a, 9.57 along b and 9.36 along c, with a mean of 9.49. Well below the gap and above the vibrations, the mean gives a refractive index of 3.081, and the birefringence is 0.034. In PBE, whose gaps are usually too narrow, the least direct gap is only 1.06 eV, so the index and the figures that follow from it may be too large. In our tests r²SCAN's ε∞ was 7% above measurement in GaAs, but 29% in Cu₂O, whose band edge has d states.", "Born charges in e, as means over directions: Ba +2.71, Zr +7.77, S1 −3.50 (principal values −6.35, −2.23 and −1.93), S2 −3.49 (principal values −6.23, −2.15 and −2.09).", "Static permittivity, with the ions free and the cell held: 78.7 along a, 89.3 along b and 94.8 along c, with a mean of 87.6. Of the 78.1 that the ions add to the mean, 13.6 comes from the vibration at 60 cm⁻¹ (kinetic energy 56% Zr and 34% Ba), 11.7 from that at 105 cm⁻¹ (72% S, 16% Ba and 11% Zr) and 11.2 from that at 71 cm⁻¹ (68% Zr and 25% Ba). The lowest vibration that adds 0.1 or more is at 46 cm⁻¹ (85% Zr), and adds 9.80. The polar vibrations' mean frequency, weighted by what each adds and taken over inverse squares, is 73 cm⁻¹.", "Optical vibrations at Γ, without the longitudinal shift, run from 46 to 405 cm⁻¹, and number 57. The lowest one's kinetic energy is 85% Zr, and the highest one's 100% S. With the field that a long polar wave brings, the polar vibrations reach 375 cm⁻¹ at most, so the highest frequency is still the 405 of one that isn't polar."], "on_the_method": {"caveats": ["In PBE, whose gaps are usually too narrow, the least direct gap is only 1.06 eV, so the index and the figures that follow from it may be too large."]}}, "run_times": {"this_calculation": ["Our DFT code, PBE DFPT Γ-point phonons, permittivity and Born charges with their ground state (20 atoms, 54 k-points, 480-point k-mesh for the field's response in a reduced basis): 8.3 min on 16 vCPUs (AMD EPYC).", "Our DFT code, PBE DFPT Γ-point phonons with their ground state (20 atoms, 200 k-points): 15 min on 16 vCPUs (AMD EPYC).", "Together these used 6.3 vCPU-hours."]}}